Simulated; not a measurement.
{"formula": "ZrFe5P3", "space_group": "Pnma", "property": "surface energy and work function", "of": {"face": "(1 0 0)", "terminations": ["ZrFe, with Fe at 0.32 Å beneath it as cut", "ZrFe, with Fe at 0.27 Å beneath it as cut"]}, "method": {"name": "r²SCAN on a slab", "program": "dft", "known_error": "In our r²SCAN tests on four faces of Fe and Ni, work functions were 0.25 to 1.0 eV too low, and Fe's mean surface energy matched measurement; other magnets' are untested."}, "notes": ["The slab was started in the crystal's magnetic order, and no other was tried at the face.", "The surface stress is rough: in our test on one face of a metal, it went from 0.8 to 1.9 N/m with the mesh and the thickness.", "The moments are sizes, for each element's outermost atoms, however deep those lie. Each is within a sphere whose radius is about 0.4 of its atom's shortest bond, so a change in that bond at the face changes the value by that alone.", "The cut breaks 26.9 Zr–Fe (2.92 to 3.09 Å), 10.8 Fe–Fe (2.43 to 2.50 Å), 10.8 Fe–P (2.27 to 2.33 Å) and 10.8 Zr–P (2.77 to 2.81 Å) bonds per nm², for the two new faces together.", "The slab's two sides differ, so its energy and stress are their means, and any pair of numbers is in the order of the terminations.", "The slab is bare and stoichiometric. A learned potential (PET-OMat) chose its cut and starting positions, from which r²SCAN relaxed it, with its middle held. A reconstruction may have been missed, and no other thickness was tried.", "The remaining notes are on the crystal's structure and ground state.", "r²SCAN puts the magnetic metals Cr, Fe and Co too low in energy beside many of their compounds, so one that has been made can seem unstable, most of all where that element is among its competing phases.", "r²SCAN can give a metal moments that are too large, or that the real one lacks, and can choose the wrong order."], "caution": "Some of these results are doubtful; see the notes after them.", "structure": {"cell": {"a": 11.786, "b": 3.591, "c": 10.334}, "sites": [["Zr", "4c", 0.2032, 0.25, 0.076], ["Fe", "4c", 0.1782, 0.25, 0.7777], ["Fe", "4c", 0.2033, 0.25, 0.3691], ["Fe", "4c", 0.4303, 0.25, 0.961], ["Fe", "4c", 0.4899, 0.25, 0.5934], ["Fe", "4c", 0.4857, 0.25, 0.2057], ["P", "4c", 0.1158, 0.25, 0.5698], ["P", "4c", 0.3745, 0.25, 0.7592], ["P", "4c", 0.3957, 0.25, 0.4066]], "relaxed_in": "r²SCAN", "starting_structure": "a calculated one from the Materials Cloud three-dimensional crystals database, as copied in the data set Massive Atomic Diversity", "slab": {"atoms": 36, "thickness_A": 11.8, "surface_cell": {"a": 3.59, "b": 10.33, "gamma": 90.0}}}, "values": {"mean_surface_energy_J_per_m2": 2.07, "work_function_eV": [3.27, 3.6], "mean_tensile_surface_stress_averaged_over_directions_N_per_m": -1.8, "outer_atoms_move_out_from_slab_middle_A": [{"Fe": -0.2, "Zr": -0.25}, {"Fe": -0.06, "Zr": -0.36}], "moment_within_spheres_of_topmost_atoms_μB": [{"Fe": 2.23}, {"Fe": 2.14}], "their_moment_within_spheres_in_the_crystal_μB": [{"Fe": 2.0}, {"Fe": 1.9}]}, "ground_state": {"method": "r²SCAN", "program": "dft", "energy_above_hull_meV_per_atom": 15, "magnetic_order": "antiferromagnetic"}, "notes_on_the_results": {"notes": ["Those differ slightly, which adds to the error of any difference between the runs, and can by itself fail a check.", "Another cut of this face gives 1.92 J/m², as the mean of its two sides.", "The remaining notes are on the crystal's structure and ground state.", "The crystal lies 15 meV per atom above another structure of this formula, one from our own calculations in space group P2_1/m.", "In its magnetic order, a distortion shifts atoms by up to 0.06 Å, which is averaged out in the structure that is given."]}, "run_times": {"this_property": ["The learned potential PET-OMat, first guess at the structure, which DFT may not use (36 atoms): 14 s on 4 vCPUs (AMD EPYC).", "The learned potential PET-OMat, screening and relaxations of candidate slabs, 4 runs: from 80 s (at most 96 atoms, 1 face) to 2.5 min (at most 117 atoms, 5 faces) on 16 vCPUs (AMD EPYC), summing to 8.1 min.", "r²SCAN relaxation in a fixed cell, 5 runs (spin-polarised, cell with vacuum): from 11 min (36 atoms, 44 k-points, 9 steps) to 44 min (72 atoms, 44 k-points, 12 steps) on 16 vCPUs (Intel Xeon), summing to 2.2 h.", "r²SCAN single point, 9 runs (spin-polarised): from 5.1 min (72 atoms, 80 k-points, cell with vacuum) to 28 min (72 atoms, 64 k-points, cell with vacuum) on 16 vCPUs, summing to 2.1 h.", "r²SCAN relaxation in a fixed cell, with its SCF unconverged (36 atoms, 44 k-points, spin-polarised, cell with vacuum, 3 steps): 83 min on 16 vCPUs (Intel Xeon).", "r²SCAN relaxation in a fixed cell (36 atoms, 44 k-points, spin-polarised, cell with vacuum, 15 steps): 4.1 h on 32 vCPUs (Intel Xeon).", "Together these used 223 vCPU-hours.", "These runs were for 6 cuts of its faces together."]}}